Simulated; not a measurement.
{"formula": "SrZnSb2", "space_group": "Pnma", "property": "plasma frequency and Fermi velocity", "method": {"name": "r²SCAN+rVV10", "program": "The DFT code and BoltzTraP2 26.3.1", "known_error": "In our tests on 28 metals, its plasma frequencies missed the measured ones by 13% in the median and were mostly too high, most of all in the magnets Fe and FeSn, at 1.7 and 2.6 times the measured."}, "notes": ["The sums over the Fermi surface are at 300 K, without spin–orbit coupling. The plasma frequency is Drude's, unscreened. All electrons are taken to have one mean free path λ, which isn't calculated. Correlations that make electrons heavier are left out."], "caution": "Some of these results are doubtful; see the notes after them.", "structure": {"cell": {"a": 22.764, "b": 4.381, "c": 4.428}, "sites": [["Sr", "4c", 0.1162, 0.25, 0.2267], ["Zn", "4c", 0.2501, 0.25, 0.7261], ["Sb", "4c", 0.0013, 0.25, 0.7181], ["Sb", "4c", 0.3223, 0.25, 0.2265]], "relaxed_in": "r²SCAN+rVV10", "starting_structure": "a measured one from the Crystallography Open Database"}, "values": {"plasma_frequency_eV": 0.75, "rms_fermi_velocity_1e5_m_per_s": 3.41, "resistivity_times_mean_free_path_1e-16_ohm_m2": 347, "lowest_plasma_frequency_eV": 0.6, "highest_plasma_frequency_eV": 0.88, "resistivity_times_mean_free_path_along_best_axis_1e-16_ohm_m2": 308, "resistivity_times_mean_free_path_along_worst_axis_1e-16_ohm_m2": 383}, "ground_state": {"method": "r²SCAN+rVV10", "program": "dft", "energy_above_hull_meV_per_atom": 0, "magnetic_order": "none"}, "notes_on_the_results": {"notes": ["The plasma frequency is 0.88 eV along b, 0.76 along c and 0.60 along a, with a root mean square of 0.75.", "The resistivity times λ is 308 × 10⁻¹⁶ Ω m² along b, 359 along c and 383 along a, with a harmonic mean of 347.", "These figures aren't quite converged: between the two densest k-meshes that were used, the lowest, the middle and the highest plasma frequency differ by 0.00, 0.02 and 0.06 eV, and their root mean square by 4%.", "A check of the slopes at some points suggests that the interpolation makes the plasma frequency about 4% too low.", "In this method it has few carriers, whose number rests on a slight overlap of the bands, so these figures are only rough.", "The remaining notes are on the crystal's structure and ground state.", "The ground state's bands, in r²SCAN+rVV10, touch or overlap only slightly, and that functional can close a real gap."]}, "run_times": {"this_property": ["r²SCAN+rVV10 single point with band energies, 22 runs (16 atoms, 98 k-points): from 15 s (bands at 50 k-points) to 2.9 min (bands at 1,418 k-points) on 16 vCPUs, summing to 30 min.", "BoltzTraP2, band interpolation and Boltzmann transport, 5 runs (16 atoms): from 3 s (4 bands, 50 irreducible k-points) to 13 s (6 bands, 1,568 irreducible k-points) on 4 vCPUs (AMD EPYC), summing to 27 s.", "BoltzTraP2, band interpolation and Boltzmann transport, 2 runs (16 atoms, 6 bands): 42 s (4,074 irreducible k-points) and 9.3 min (11,346 irreducible k-points) on 32 vCPUs (AMD EPYC).", "Together these used 13 vCPU-hours."]}}